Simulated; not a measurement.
{"formula": "Sr3Ga3N5", "space_group": "P-1", "property": "quasiparticle band gap", "method": {"name": "G₀W₀ from r²SCAN, without phonons or spin–orbit coupling, but for the values that name the coupling", "program": "dft", "known_error": "In our tests on 44 semiconductors without heavy atoms, none an oxide, G₀W₀ from r²SCAN missed the measured band gap by 0.15 eV on average, and was more often too wide."}, "notes": ["For the gap with spin–orbit coupling, each band edge is moved as the coupling moves it in r²SCAN.", "The DFT code gives the quasiparticle levels, and our own scripts extrapolate them in plane waves and k-points and interpolate them onto a denser mesh of k-points.", "Coordinates of k are in the reciprocal axes of the conventional cell."], "caution": "Some of these results are doubtful; see the notes after them.", "structure": {"cell": {"a": 5.932, "b": 7.212, "c": 8.684, "alpha": 108.36, "beta": 103.6, "gamma": 95.27}, "sites": [["Sr", "2i", 0.1564, 0.1548, 0.2025], ["Sr", "2i", 0.1682, 0.3623, 0.8733], ["Sr", "2i", 0.3184, 0.911, 0.6087], ["Ga", "2i", 0.2088, 0.455, 0.5686], ["Ga", "2i", 0.3776, 0.6212, 0.2845], ["Ga", "2i", 0.4088, 0.8159, 0.973], ["N", "2i", 0.1139, 0.5525, 0.3816], ["N", "2i", 0.2459, 0.723, 0.11], ["N", "2i", 0.2658, 0.0267, 0.9061], ["N", "2i", 0.3389, 0.2131, 0.5272], ["N", "2i", 0.4553, 0.6095, 0.7771]], "relaxed_in": "r²SCAN", "starting_structure": "a measured one from the Crystallography Open Database"}, "values": {"band_gap_eV": 2.76, "gap_type": "direct, or nearly so", "valence_top_at": "Γ", "conduction_bottom_at": "Γ", "least_direct_gap_eV": 2.76, "numerical_error_eV": 0.07, "quasiparticle_weight_at_valence_top": 0.76, "quasiparticle_weight_at_conduction_bottom": 0.81, "gap_between_the_same_states_in_r²SCAN_eV": 1.89, "gap_between_the_same_states_with_bare_exchange_eV": 9.0, "band_gap_with_spin_orbit_eV": 2.76, "least_direct_gap_with_spin_orbit_eV": 2.76}, "ground_state": {"method": "r²SCAN", "program": "dft", "energy_above_hull_meV_per_atom": 0, "band_gap_eV": 1.89, "magnetic_order": "none"}, "notes_on_the_results": {"notes": ["Other k-points, in another valley or along a flat band, lie so near an edge in energy that whether the gap is direct is too close to tell. Taken at face value, the valence band is 0.06 eV lower at the zone-boundary point k = (0, 0.5, −0.5) than at Γ.", "On 16 k-points, with the screening and the empty bands cut off at 100 eV, G₀W₀'s gap is an unconverged 2.45 eV. Extrapolating the mesh, from 6 and 16 points, changes that by +0.02 eV. Extrapolating the basis, by runs with harder PAW files and cutoffs of up to 260 eV on a coarser mesh, and by a remainder that is fitted to higher cutoffs in small cells, changes it by +0.28 eV. The numerical error is about ±0.07 eV, mostly from the basis.", "Spin–orbit coupling changes r²SCAN's gap by under 0.02 eV."]}, "run_times": {"this_property": ["G₀W₀@r²SCAN quasiparticle energies with their ground state, 4 runs (22 atoms): from 9 s (2 k-points, 860 bands, 100 eV screening cutoff) to 52 s (2 k-points, 1,741 bands, 165 eV screening cutoff) on 4 vCPUs (AMD EPYC), summing to 1.8 min.", "G₀W₀@r²SCAN quasiparticle energies with their ground state, 2 runs (22 atoms): 23 s (16 k-points, 860 bands, 100 eV screening cutoff) and 1.9 min (2 k-points, 3,327 bands, 260 eV screening cutoff) on 16 vCPUs.", "r²SCAN single point with band energies (22 atoms, 36 k-points, bands at 6 k-points): 30 s on 4 vCPUs (Intel Xeon Platinum 8488C).", "r²SCAN+SOC single point with band energies (22 atoms, 36 k-points, with a search for the band edges over many further k-points): 34 s on 16 vCPUs (AMD EPYC).", "Together these used 54 vCPU-minutes."]}}